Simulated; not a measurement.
{"formula": "Y10Sn3Te3", "space_group": "P-62m", "property": "relaxed structure and formation energy", "method": {"name": "r²SCAN", "program": "dft", "known_error": "On alloys and other crystals with few anions or none in our tests, it missed measured formation enthalpies by 0.05 eV per atom and volumes by 1.5% on average. Its competing phases and elements may have used any of our builds. Put on one zero, their energies agreed within 0.13 meV per atom in nine of ten, but about one magnetic run in fifty ended in another state."}, "notes": ["A learned potential took the relaxation's first steps, and DFT finished it. No distortion of lower symmetry was looked for, except any that an order of spins or orbitals brings, so the crystal may be unstable against one.", "The values with spin–orbit coupling rest on a further run, with no atom moved and the spins started along c. All the others leave it out.", "The hull is built from a list of measured and predicted phases of these elements, in the same method. Most of those were relaxed by a learned potential and then loosely by DFT, which in a few left the potential's cell as it was.", "In our tests the cohesive energies of 22 transition metals missed by 0.4 eV per atom on average, and a compound carries its elements' errors in proportion.", "The states at the Fermi level are averaged over about 0.1 eV.", "A label such as Y1 counts that element's sites, in the structure's order.", "Our list of phases has no other structure of this formula, so none was compared."], "caution": "Some of these results are doubtful; see the notes after them.", "values": {"formation_energy_eV_per_atom": -0.99, "energy_above_hull_meV_per_atom": 36, "cohesive_energy_eV_per_atom": 4.6, "band_gap_eV": 0.0, "states_at_fermi_level_per_eV_per_atom": 0.54, "unenhanced_sommerfeld_coefficient_mJ_per_K2_per_mol_of_atoms": 1.26, "density_g_per_cm3": 6.05, "volume_Å3_per_atom": 27.93, "magnetic_order": "ferromagnetic", "kind_of_order_is_decided_in_this_method": true, "net_moment_μB_per_formula_unit": 3.09, "formation_energy_with_spin_orbit_eV_per_atom": -0.987, "band_gap_with_spin_orbit_eV": 0.0, "states_at_fermi_level_with_spin_orbit_per_eV_per_atom": 0.54, "dimensions_of_bonding": 3, "is_polar": false, "nearest_neighbours_Å": {"Y–Te": 3.06, "Y–Sn": 3.07, "Y–Y": 3.16}, "neighbours": {"Y1": "3 Sn (2 at 3.07 and 1 at 3.29 Å), 2 Te at 3.41 Å and 10 Y (4 at 3.80, 2 at 3.86 and 4 at 3.88 Å)", "Y2": "3 Te (2 at 3.06 and 1 at 3.30 Å), 2 Sn at 3.41 Å and 10 Y (4 at 3.80 and 6 at 3.88 Å)", "Y3": "8 Y (1 at 3.16, 1 at 3.18 and 6 at 3.80 Å), 3 Sn at 3.21 Å and 3 Te at 3.22 Å", "Sn": "9 Y at 3.07 to 3.41 Å", "Te": "9 Y at 3.06 to 3.41 Å"}, "lowest_mixture_of_other_formulas": [{"formula": "Y6SnTe2", "space_group": "Pnma", "share_of_atoms": 0.482, "formation_energy_eV_per_atom": -0.968, "structure_is_by_analogy": true}, {"formula": "Y5Sn3", "space_group": "P6_3/mcm", "share_of_atoms": 0.357, "formation_energy_eV_per_atom": -0.866, "structure_is_from": "the Materials Project"}, {"formula": "YTe", "space_group": "P6_3/mmc", "share_of_atoms": 0.161, "formation_energy_eV_per_atom": -1.555, "structure_is_by_analogy": true}], "energy_above_that_mixture_meV_per_atom": 36}, "structure": {"cell": {"a": 9.021, "c": 6.341}, "sites": [["Y", "3f", 0.2471, 0, 0], ["Y", "3g", 0.7514, 0, 0.5], ["Y", "4h", "1/3", "2/3", 0.2489], ["Sn", "3f", 0.6118, 0, 0], ["Te", "3g", 0.3858, 0, 0.5]], "relaxed_in": "r²SCAN", "before_relaxation": {"source": "a calculated one from the Alexandria database", "space_group": "P-62m", "cell": {"a": 9.026, "c": 6.337}, "sites": [["Y", "3f", 0.2452, 0, 0], ["Y", "3g", 0.7526, 0, 0.5], ["Y", "4h", "1/3", "2/3", 0.2487], ["Sn", "3f", 0.6099, 0, 0], ["Te", "3g", 0.3866, 0, 0.5]]}}, "notes_on_the_results": {"notes": ["Through its 2 Te, Y1 shares corners with 16 Y (Y–Te–Y 70 to 137°). Through its 3 Te, Y2 shares edges with 4 Y, and corners with 16 Y (Y–Te–Y 74 to 141°). Through its 3 Te, Y3 shares a face with 1 Y, edges with 3 Y, and corners with 15 Y (Y–Te–Y 70 to 143°). That count leaves out Sn.", "The formation energy is relative to hcp Y (ferromagnetic in r²SCAN, unlike the real metal; the moments lower that metal by about 40 meV per Y atom), grey Sn and trigonal Te.", "The YTe in the mixture lies 36 meV per atom below a measured form, which is in space group Fm-3m (COD 9008769).", "The relaxed crystal is itself among the listed phases, one from Alexandria.", "DFT often gives a metal weak moments that the real one lacks, so this one's may not be real."]}, "run_times": {"relaxation_and_ground_state": ["The learned potential PET-MAD, first guess at the structure, which DFT may not use (16 atoms): 14 s on 4 vCPUs (AMD EPYC).", "r²SCAN single point (16 atoms, 36 k-points, spin-polarised): 57 s on 4 vCPUs (Intel Xeon 6975P-C).", "r²SCAN single point (16 atoms, 288 k-points, spin-polarised): 39 s on 16 vCPUs (AMD EPYC).", "r²SCAN relaxation (16 atoms, 150 k-points, spin-polarised, 5 steps): 46 s on 16 vCPUs (AMD EPYC).", "r²SCAN single point (16 atoms, 150 k-points, light settings): 23 s on 4 vCPUs (AMD EPYC).", "r²SCAN single point, 15 runs (spin-polarised): from 18 s (16 atoms, 150 k-points, light settings) to 3.7 min (32 atoms, 108 k-points, light settings) on 16 vCPUs (AMD EPYC), summing to 26 min.", "r²SCAN single point, 5 runs (spin-polarised, light settings): from 73 s (16 atoms, 150 k-points) to 2.0 min (32 atoms, 75 k-points) on 16 vCPUs (AMD EPYC), summing to 8.4 min.", "r²SCAN relaxation, 2 runs (32 atoms, 48 k-points, spin-polarised): 87 s (5 steps) and 91 s (6 steps) on 16 vCPUs (AMD EPYC).", "r²SCAN single point with band energies (16 atoms, 288 k-points, bands at 78 k-points, spin-polarised): 3.3 min on 4 vCPUs (Intel Xeon 6975P-C).", "r²SCAN single point with density of states (16 atoms, 80 k-points, 640-point k-mesh for the density of states, spin-polarised): 24 s on 16 vCPUs (AMD EPYC).", "r²SCAN+SOC single point with density of states (16 atoms, 80 k-points, 640-point k-mesh for the density of states): 4.7 min on 16 vCPUs (AMD EPYC).", "Together these used 12 vCPU-hours."]}}